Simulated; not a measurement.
{"formula": "Hf2ON2", "space_group": "P2/c", "property": "spin–orbit splittings at the band edges", "method": {"name": "r²SCAN with spin–orbit coupling", "program": "dft", "known_error": "In our tests on 11 semiconductors with no atom heavier than tellurium, r²SCAN's split-off energies were typically 5% under the measured ones (in Carrier and Wei, arXiv:cond-mat/0403409), while its gaps are usually too narrow, and its spin splittings have had only one test against measurement (Sakano et al., arXiv:1205.3005)."}, "notes": ["The bands, and so the gap, were made self-consistent with spin–orbit coupling, with no atom moved.", "The crystal has an inversion, which with time reversal keeps every level twofold, so no band's spins are split.", "Coordinates of k are in the reciprocal axes of the conventional cell.", "The remaining notes are on the crystal's structure and ground state.", "The gap in r²SCAN is typically 20 to 30% too narrow, by our tests."], "values": {"r²SCAN_gap_without_the_coupling_eV": 2.47, "r²SCAN_gap_with_the_coupling_eV": 2.45, "valence_top_at": "near k = (0.17, 0, −0.33)", "conduction_bottom_at": "near k = (0.25, 0.29, −0.42)", "valence_spin_splitting_meV": 0, "valence_spin_splitting_coefficient_α_eV_Å": 0, "conduction_spin_splitting_meV": 0, "conduction_spin_splitting_coefficient_α_eV_Å": 0}, "structure": {"cell": {"a": 5.797, "b": 5.474, "c": 7.904, "beta": 94.74}, "sites": [["Hf", "4g", 0.2115, 0.0117, 0.1453], ["Hf", "4g", 0.2787, 0.4999, 0.8569], ["O", "4g", 0.3502, 0.3476, 0.6015], ["N", "2e", 0, 0.307, 0.25], ["N", "2f", 0.5, 0.2144, 0.25], ["N", "4g", 0.1528, 0.1526, 0.9003]], "relaxed_in": "r²SCAN", "starting_structure": "a calculated one from the Materials Project"}, "ground_state": {"method": "r²SCAN", "program": "dft", "energy_above_hull_meV_per_atom": 96, "magnetic_order": "none"}, "notes_on_the_results": {"notes": ["Without the coupling, neither edge is a threefold level that lies clear of the other bands, so no split-off energy is given.", "The remaining notes are on the crystal's structure and ground state.", "The crystal lies 96 meV per atom above another structure of this formula, one from the Materials Project in space group P1."]}, "run_times": {"this_property": ["r²SCAN+SOC single point with band energies (20 atoms, 36 k-points, with a search for the band edges over many further k-points): 39 s on 16 vCPUs (Intel Xeon)."]}}